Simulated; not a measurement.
{"formula": "YCo2ZnGe2", "space_group": "P-3m1", "property": "relaxed structure and formation energy", "method": {"name": "r²SCAN", "program": "dft", "known_error": "On magnetic metals in our tests, it missed measured formation enthalpies by 0.08 eV per atom and volumes by 2% on average. Its competing phases and elements may have used any of our builds. Put on one zero, their energies agreed within 0.13 meV per atom in nine of ten, but about one magnetic run in fifty ended in another state."}, "notes": ["A learned potential took the relaxation's first steps, and DFT finished it. No distortion of lower symmetry was looked for, except any that an order of spins or orbitals brings, so the crystal may be unstable against one.", "The hull is built from a list of measured and predicted phases of these elements, in the same method. Most of those were relaxed by a learned potential and then loosely by DFT, which in a few left the potential's cell as it was.", "In our tests the cohesive energies of 22 transition metals missed by 0.4 eV per atom on average, and a compound carries its elements' errors in proportion.", "The states at the Fermi level are averaged over about 0.1 eV.", "Our list of phases has no other structure of this formula, so none was compared.", "r²SCAN puts the magnetic metals Cr, Fe and Co too low in energy beside many of their compounds, so one that has been made can seem unstable, most of all where that element is among its competing phases. In our tests, the formation energies of CoSb, Co₂P, Zr₂Co, HfCo₂, FeGe, FeSi and Cr₃Si lay about 0.1 to 0.2 eV per atom above measured ones, but those of Pt's alloys with Cr or Fe (CrPt₃, FePt, FePt₃ and Fe₃Pt) lay about as far below."], "caution": "Some of these results are doubtful; see the notes after them.", "structure": {"cell": {"a": 4.022, "c": 6.645}, "sites": [["Y", "1a", 0, 0, 0], ["Co", "2d", "1/3", "2/3", 0.366], ["Zn", "1b", 0, 0, 0.5], ["Ge", "2d", "1/3", "2/3", 0.7268]], "relaxed_in": "r²SCAN", "before_relaxation": {"source": "a calculated one from the Alexandria database", "space_group": "P-3m1", "cell": {"a": 4.065, "c": 6.614}, "sites": [["Y", "1a", 0, 0, 0], ["Co", "2d", "1/3", "2/3", 0.3617], ["Zn", "1b", 0, 0, 0.5], ["Ge", "2d", "1/3", "2/3", 0.728]]}}, "values": {"formation_energy_eV_per_atom": -0.409, "energy_above_hull_meV_per_atom": 61, "cohesive_energy_eV_per_atom": 4.21, "band_gap_eV": 0.0, "states_at_fermi_level_per_eV_per_atom": 0.51, "unenhanced_sommerfeld_coefficient_mJ_per_K2_per_mol_of_atoms": 1.19, "density_g_per_cm3": 7.44, "volume_Å3_per_atom": 15.52, "magnetic_order": "antiferromagnetic", "kind_of_order_is_decided_in_this_method": true, "net_moment_μB_per_formula_unit": 0.0, "dimensions_of_bonding": 3, "is_polar": false, "nearest_neighbours_Å": {"Co–Ge": 2.4, "Co–Zn": 2.49, "Y–Ge": 2.95}, "neighbours": {"Y": "6 Ge at 2.95 Å, 2 Zn at 3.32 Å and 6 Co at 3.36 Å", "Co": "4 Ge at 2.40 Å, 3 Zn at 2.49 Å, 3 Co at 2.93 Å and 3 Y at 3.36 Å", "Zn": "6 Co at 2.49 Å, 6 Ge at 2.77 Å and 2 Y at 3.32 Å", "Ge": "4 Co at 2.40 Å, 3 Zn at 2.77 Å and 3 Y at 2.95 Å"}, "shortest_distances_of_other_pairs_Å": {"Ge–Ge": 3.81}, "lowest_mixture_of_other_formulas": [{"formula": "YCo2Ge2", "space_group": "I4/mmm", "share_of_atoms": 0.798, "formation_energy_eV_per_atom": -0.557, "structure_is_from": "the Materials Project"}, {"formula": "Co7Zn53", "space_group": "P2", "share_of_atoms": 0.121, "formation_energy_eV_per_atom": -0.059, "structure_is_from": "the Materials Project"}, {"formula": "Y2Zn17", "space_group": "R-3m", "share_of_atoms": 0.067, "formation_energy_eV_per_atom": -0.283, "structure_is_from": "the Materials Project"}, {"formula": "Ge", "share_of_atoms": 0.014}], "energy_above_that_mixture_meV_per_atom": 61}, "notes_on_the_results": {"notes": ["The formation energy is relative to hcp Y (ferromagnetic in r²SCAN, unlike the real metal; the moments lower that metal by about 40 meV per Y atom), ferromagnetic fcc Co (lower in r²SCAN than its usual form), hcp Zn and diamond Ge.", "DFT often gives a metal weak moments that the real one lacks, so this one's may not be real.", "In its magnetic order, a distortion strains the crystal by up to 0.2%, which is averaged out in the structure that is given."]}, "run_times": {"relaxation_and_ground_state": ["The learned potential PET-OMat, first guess at the structure, which DFT may not use (6 atoms): 11 s on 4 vCPUs (AMD EPYC).", "r²SCAN single point, 11 runs: from 5 s (6 atoms, 576 k-points, light settings) to 39 s (12 atoms, 225 k-points, spin-polarised, light settings) on 4 vCPUs (AMD EPYC), summing to 2.9 min.", "r²SCAN single point, 7 runs (spin-polarised): from 15 s (12 atoms, 288 k-points, light settings) to 46 s (24 atoms, 144 k-points, light settings) on 16 vCPUs (AMD EPYC), summing to 2.9 min.", "r²SCAN relaxation, 2 runs (6 atoms, 450 k-points): 10 s (5 steps) and 15 s (6 steps) on 4 vCPUs (AMD EPYC).", "r²SCAN relaxation, 3 runs (12 atoms, spin-polarised): from 15 s (225 k-points, 6 steps) to 35 s (243 k-points, 5 steps) on 16 vCPUs (AMD EPYC), summing to 76 s.", "r²SCAN single point with band energies (12 atoms, 576 k-points, bands at 296 k-points, spin-polarised): 56 s on 16 vCPUs (AMD EPYC).", "Together these used 95 vCPU-minutes."]}}